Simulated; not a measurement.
{"series": "infrared bands: recombinative desorption, as the site's atoms change (reaction: Cl* + H* → HCl(g); crystal: Si; face: (001)-2×1; cover of the other sites: none; site: the two atoms of one dimer)", "what_changes": "the site's atoms", "about": "These values are gathered from the members' own records, and the series may have further members that aren't given here. A pair of members is compared in the methods that have both. The methods disagree on it if two put it in opposite orders, each by more than any stated margin, and it's otherwise too close to tell if one is within that margin. Signs are counted likewise. A percentage is null where the mean size is within the margin. Agreement between methods doesn't show that they're right.", "quantities": [{"quantity": "the harmonic wavenumber of the mean A–H stretch of AH, before the step, in cm⁻¹", "methods_and_checks": ["Plane-wave PAW DFT on slabs in VASP 6.6.1, with each method's force constants at its own minimum, for the atoms around the named group alone. In the quantity's name, M stands for an added group's central atom, A for one of the face's own atoms other than C, N, O or a chalcogen, and Hal for a halogen. A mean is over r²SCAN+rVV10's modes of that motion, by our code's assignment, whatever their phase or intensity, so neither it nor a highest mode need be where a member's band peaks. The other methods' modes are matched to those. Anharmonicity, which these values lack, lowers a stretch of H by about 4%, or more if it's hydrogen-bonded. Against 31 measured bands of groups on semiconductors, r²SCAN+rVV10's wavenumbers (with anharmonicity for stretches of H, and otherwise harmonic) are a median 0.6% off, or 12 cm⁻¹, with 12 too high. 30 are within 6%, and the worst is 7% off. Of 23 differences of 20 cm⁻¹ or more between like bands, 23 have the right sign, and their median error is 30%. That passed our marks, which were a median of 2.5%, nine in ten within 6%, four signs in five, and differences to 50%."], "members": [{"member": "at the two atoms of one dimer (Ge–Cl and Ge–H)", "note": "Here it's the mean Ge–H stretch of GeH on Ge and two Si.", "r²SCAN+rVV10": 2097.0, "rev-vdW-DF2": 1999.0, "PBEsol": 2029.0}, {"member": "at the two atoms of one dimer (Si–Cl and Ge–H)", "note": "Here it's the mean Ge–H stretch of GeH on three Si.", "r²SCAN+rVV10": 2083.0, "rev-vdW-DF2": 1987.0, "PBEsol": 2015.0}, {"member": "at the two atoms of one dimer (Si–Cl and Si–H)", "note": "Here it's the mean Si–H stretch of SiH on three Si.", "r²SCAN+rVV10": 2173.0, "rev-vdW-DF2": 2096.0, "PBEsol": 2107.0}], "agreement": {"margin": 10.0, "all methods": {"on_each_member's_sign": {"agree": 3, "disagree": 0}, "on_each_pair's_order": {"agree": 3, "disagree": 0}}, "rev-vdW-DF2 against r²SCAN+rVV10": {"on_each_member's_sign": {"agree": 3, "disagree": 0}, "on_each_pair's_order": {"agree": 3, "disagree": 0}, "mean_difference": -90.3, "mean_absolute_difference_as_percent_of_the_mean_size": 4.3, "mean_absolute_difference_in_changes_between_members_as_percent_of_their_mean_size": 23.3}, "PBEsol against r²SCAN+rVV10": {"on_each_member's_sign": {"agree": 3, "disagree": 0}, "on_each_pair's_order": {"agree": 3, "disagree": 0}, "mean_difference": -67.3, "mean_absolute_difference_as_percent_of_the_mean_size": 3.2, "mean_absolute_difference_in_changes_between_members_as_percent_of_their_mean_size": 2.2}}}, {"quantity": "the harmonic wavenumber of the highest heavy-atom stretch of Hal on A, before the step, in cm⁻¹", "methods_and_checks": ["Plane-wave PAW DFT on slabs in VASP 6.6.1, with each method's force constants at its own minimum, for the atoms around the named group alone. In the quantity's name, M stands for an added group's central atom, A for one of the face's own atoms other than C, N, O or a chalcogen, and Hal for a halogen. A mean is over r²SCAN+rVV10's modes of that motion, by our code's assignment, whatever their phase or intensity, so neither it nor a highest mode need be where a member's band peaks. The other methods' modes are matched to those. Anharmonicity, which these values lack, lowers a stretch of H by about 4%, or more if it's hydrogen-bonded. Against 31 measured bands of groups on semiconductors, r²SCAN+rVV10's wavenumbers (with anharmonicity for stretches of H, and otherwise harmonic) are a median 0.6% off, or 12 cm⁻¹, with 12 too high. 30 are within 6%, and the worst is 7% off. Of 23 differences of 20 cm⁻¹ or more between like bands, 23 have the right sign, and their median error is 30%. That passed our marks, which were a median of 2.5%, nine in ten within 6%, four signs in five, and differences to 50%."], "members": [{"member": "at the two atoms of one dimer (Ge–Cl and Ge–H)", "note": "Here it's the highest heavy-atom stretch of Cl on Ge.", "r²SCAN+rVV10": 383.0, "rev-vdW-DF2": 362.0, "PBEsol": 373.0}, {"member": "at the two atoms of one dimer (Si–Cl and C–H)", "note": "Here it's the highest heavy-atom stretch of Cl on Si.", "r²SCAN+rVV10": 533.0, "rev-vdW-DF2": 510.0, "PBEsol": 519.0}, {"member": "at the two atoms of one dimer (Si–Cl and Si–H)", "note": "Here it's the highest heavy-atom stretch of Cl on Si.", "r²SCAN+rVV10": 522.0, "rev-vdW-DF2": 496.0, "PBEsol": 509.0}], "agreement": {"margin": 10.0, "all methods": {"on_each_member's_sign": {"agree": 3, "disagree": 0}, "on_each_pair's_order": {"agree": 2, "disagree": 0, "too_close_to_tell": 1}}, "rev-vdW-DF2 against r²SCAN+rVV10": {"on_each_member's_sign": {"agree": 3, "disagree": 0}, "on_each_pair's_order": {"agree": 3, "disagree": 0}, "mean_difference": -23.3, "mean_absolute_difference_as_percent_of_the_mean_size": 4.9, "mean_absolute_difference_in_changes_between_members_as_percent_of_their_mean_size": 3.3}, "PBEsol against r²SCAN+rVV10": {"on_each_member's_sign": {"agree": 3, "disagree": 0}, "on_each_pair's_order": {"agree": 2, "disagree": 0, "too_close_to_tell": 1}, "mean_difference": -12.3, "mean_absolute_difference_as_percent_of_the_mean_size": 2.6, "mean_absolute_difference_in_changes_between_members_as_percent_of_their_mean_size": 2.7}}}]}